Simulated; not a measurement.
{"formula": "Rb3Cu2PdF9", "space_group": "P-3m1", "property": "relaxed structure and formation energy", "method": {"name": "r²SCAN", "program": "dft", "known_error": "On oxides and halides in our tests, it missed measured formation enthalpies by 0.07 eV per atom and volumes by 1% on average. Its competing phases and elements may have used any of our builds. Put on one zero, their energies agreed within 0.13 meV per atom in nine of ten, but about one magnetic run in fifty ended in another state."}, "notes": ["A learned potential took the relaxation's first steps, and DFT finished it. No distortion of lower symmetry was looked for, except any that an order of spins or orbitals brings, so the crystal may be unstable against one.", "The hull is built from a list of measured and predicted phases of these elements, in the same method. Most of those were relaxed by a learned potential and then loosely by DFT, which in a few left the potential's cell as it was.", "In our tests the cohesive energies of 22 transition metals missed by 0.4 eV per atom on average, and a compound carries its elements' errors in proportion.", "The states at the Fermi level are averaged over about 0.1 eV.", "A label such as Rb1 counts that element's sites, in the structure's order.", "The formation energy is relative to bcc Rb, fcc Cu, fcc Pd (ferromagnetic in r²SCAN, unlike the real metal; the moments lower that metal by about 10 meV per Pd atom) and F₂ molecules.", "Our list of phases has no other structure of this formula, so none was compared.", "Without a U, r²SCAN can turn an insulating oxide or halide with moments into a metal.", "r²SCAN can give a metal moments that are too large, or that the real one lacks, and can choose the wrong order."], "caution": "Some of these results are doubtful; see the notes after them.", "values": {"formation_energy_eV_per_atom": -2.276, "energy_above_hull_meV_per_atom": 24, "cohesive_energy_eV_per_atom": 3.75, "band_gap_eV": 0.0, "states_at_fermi_level_per_eV_per_atom": 0.18, "unenhanced_sommerfeld_coefficient_mJ_per_K2_per_mol_of_atoms": 0.43, "density_g_per_cm3": 5.15, "volume_Å3_per_atom": 14.21, "magnetic_order": "ferrimagnetic", "kind_of_order_is_decided_in_this_method": true, "net_moment_μB_per_formula_unit": 0.0, "dimensions_of_bonding": 3, "is_polar": false, "nearest_neighbours_Å": {"Cu–F": 2.03, "Pd–F": 2.15, "Rb–F": 2.91}, "neighbours": {"Rb1": "12 F (6 at 2.91 and 6 at 2.93 Å) [RbF₁₂ cuboctahedron]", "Rb2": "12 F (9 at 2.93 and 3 at 2.95 Å) [RbF₁₂ cuboctahedron]", "Cu": "6 F at 2.03 Å [CuF₆ octahedron]", "Pd": "6 F at 2.15 Å [PdF₆ octahedron]", "F1": "2 Cu at 2.03 Å (180° apart) and 4 Rb at 2.93 Å", "F2": "1 Cu at 2.03 Å, 1 Pd at 2.15 Å (Cu–F–Pd 180°) and 4 Rb (1 at 2.91, 2 at 2.93 and 1 at 2.95 Å)"}, "shortest_distances_of_other_pairs_Å": {"Rb–Cu": 3.52, "Rb–Pd": 3.59}, "lowest_mixture_of_other_formulas": [{"formula": "RbCuF3", "space_group": "I4/mcm", "share_of_atoms": 0.667, "formation_energy_eV_per_atom": -2.38, "structure_is_from": "the Materials Project"}, {"formula": "RbPdF3", "space_group": "Pm-3m", "share_of_atoms": 0.333, "formation_energy_eV_per_atom": -2.143, "structure_is_from": "the Materials Project"}], "energy_above_that_mixture_meV_per_atom": 24}, "structure": {"cell": {"a": 5.855, "c": 7.182}, "sites": [["Rb", "1a", 0, 0, 0], ["Rb", "2d", "1/3", "2/3", 0.3337], ["Cu", "2d", "1/3", "2/3", 0.8429], ["Pd", "1b", 0, 0, 0.5], ["F", "3e", 0.5, 0, 0], ["F", "6i", 0.1722, 0.8278, 0.6756]], "relaxed_in": "r²SCAN", "before_relaxation": {"source": "a calculated one from the Alexandria database", "space_group": "P-3m1", "cell": {"a": 5.945, "c": 7.282}, "sites": [["Rb", "1a", 0, 0, 0], ["Rb", "2d", "1/3", "2/3", 0.3302], ["Cu", "2d", "1/3", "2/3", 0.8404], ["Pd", "1b", 0, 0, 0.5], ["F", "3e", 0.5, 0, 0], ["F", "6i", 0.1709, 0.8291, 0.672]]}}, "notes_on_the_results": {"notes": ["Through its 6 F, Cu shares corners with 3 Cu (Cu–F–Cu 180°) and 3 Pd. Through its 6 F, Pd shares corners with 6 Cu. That count leaves out Rb.", "The Cu ions lie on a symmetry axis and, by a rough count from the net moment, may have their d level partly filled, and no run started from a Jahn–Teller distortion that alternates from ion to ion. So r²SCAN could have missed a gap that needs such a distortion, or an order of the orbitals or charges.", "Its Fermi level lies about 0.7 eV above a gap of about 0.4 eV, with 2 electrons between them for every 15 atoms."]}, "run_times": {"relaxation_and_ground_state": ["The learned potential PET-MAD, first guess at the structure, which DFT may not use (15 atoms): 11 s on 4 vCPUs (Intel Xeon).", "r²SCAN single point, 6 runs (15 atoms): from 9 s (100 k-points, light settings) to 26 s (100 k-points, spin-polarised, light settings) on 4 vCPUs (Intel Xeon), summing to 97 s.", "r²SCAN single point, 8 runs (spin-polarised): from 10 s (30 atoms, 50 k-points, light settings) to 40 s (30 atoms, 72 k-points, light settings) on 16 vCPUs (Intel Xeon), summing to 2.7 min.", "r²SCAN relaxation, 2 runs (15 atoms, spin-polarised): 25 s (243 k-points, 7 steps) and 30 s (240 k-points, 6 steps) on 16 vCPUs (Intel Xeon).", "r²SCAN single point with band energies, 3 runs (15 atoms, 525 k-points, spin-polarised): from 27 s (bands at 31 k-points) to 36 s (bands at 117 k-points) on 16 vCPUs (Intel Xeon), summing to 94 s.", "Together these used 91 vCPU-minutes."]}}